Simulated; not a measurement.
{"material": "amorphous SiO₂/largely crystalline HfO₂ with an oxide layer of 50% Nb and 50% Tb", "family": "dipole layers between amorphous silica and largely crystalline hafnia", "design": {"dopant": "Nb", "codopant": "Tb", "share": 50}, "added_cations_1e14_per_cm2": {"Nb": 3.63, "Tb": 3.63}, "method": "Learned potentials made this structure. NEP89 quenched the two films, and PET-MAD relaxed them, and then, with every mass set to 25 u, melted the middle of the stack at 5000 K, held it at 3200 K for 4.5 ps, cooled it to 1400 K in 9 ps and then to 100 K, and relaxed it. r²SCAN in our DFT code at 500 eV (PAW, Γ point, dipole correction) then relaxed it for up to 12 steps, towards 0.12 eV/Å. Atoms tagged 0 stayed where the potentials put them, and those tagged 2 moved as one body. The undoped stacks' and crystalline oxides' values were calculated beforehand in our DFT code, with the same PAW files. A threshold shift is the vacuum step of a blank, which is the same stack with a layer of HfO₂, less this stack's. The learned potential is poor for open 4f shells, so it melted Y in place of Tb, and only the DFT relaxation tells the two apart. There Tb is trivalent, with its 4f electrons held in the core, so their levels are left out of the gap.", "check_against_measurements": "This method missed its check: for six elements, differences between mean shifts were 0.32 V off, where 0.25 was allowed and predicting no change gives 0.44. That supports a large change's direction, and not its size. The other quantities are unchecked. No measured shift was compared for Nb. No measured shift was compared for Tb.", "limits": "There is no silicon channel, gate metal or fixed charge, and the layer was put at the interface by hand. The potentials have no explicit long-range electrostatics. PET-MAD's energies favour large dipoles more than r²SCAN's do, so it probably exaggerates differences between layers. The slab's free faces can set its gap. The melt's height is fixed by an assumed volume for each oxide, which the added thickness mostly repeats.", "note": "This is one small glass. Its step scatters from glass to glass by 0.6 to 1.2 V, depending on the layer, so only the mean of many is a prediction. A state's shares are as our DFT code divides it among the atoms, and another division would give other shares.", "caution": "Some of these results are doubtful; see the notes after them.", "zero_of_the_shifts": "The blank only adds HfO₂ to HfO₂, which should shift nothing, yet its vacuum step lies 0.26 ± 0.05 V from that of the stack with no layer, for an unknown cause. So the zero of these shifts is unsure by about that much, and those from the blank were mostly more negative than the measured ones. This layer's mean shift is negative from the blank and positive from the stack with no layer, so the calculation doesn't show which way it moves a threshold.", "threshold_shift_of_all_cells_V": {"mean": -0.138, "standard_error": 0.072, "cells": 128, "mean_from_the_stack_with_no_layer": 0.127}, "r2SCAN": {"vacuum_step_hafnia_less_silica_eV": -2.907, "slab_gap_eV": 2.829, "highest_filled_state_shares": {"Si": 0.03, "O": 0.96, "Hf": 0.0, "Tb": 0.01, "Nb": 0.0}, "lowest_empty_state_shares": {"Si": 0.0, "O": 0.31, "Hf": 0.07, "Tb": 0.0, "Nb": 0.62}, "threshold_shift_V": 0.99, "largest_force_left_eV_per_angstrom": 0.12, "dopants": {"Nb": {"effective_coordination_number": 5.39, "oxygen_bond_angstrom": 1.959, "share_of_its_oxygens_on_Si": 0.1, "share_of_its_oxygens_on_Hf": 0.7}, "Tb": {"effective_coordination_number": 4.75, "oxygen_bond_angstrom": 2.23, "share_of_its_oxygens_on_Si": 0.5, "share_of_its_oxygens_on_Hf": 0.33}}, "Si_O_Si_bridges": 43, "oxygens_on_one_Si": 10, "O_O_bonds": 0}, "structure_from_the_learned_potentials": {"cell_angstrom": [10.5, 10.5, 29.0], "elements": "Si Si O O Si O Si O O O O O Si O O O Si O O O O Si O O Si O O O O O Si O O O O O O Si O O Si O O O Si O O O O O O Si O Si O O O Si O Si Si O Si Si Si Si Si O Si O Si O O O O Hf O Hf O O Hf O O Hf Hf Hf O Hf Hf O Hf O O O O O O O O Hf Hf O O O Hf Hf O Hf O O O O O Hf O O Hf Hf O O O Hf O O O O O Hf O O O Hf Hf O O O O Hf Hf Hf O O O O Tb Nb O O O O O O O Nb O O Tb Nb O Tb O O O O O Nb O Tb", "tags": "111011001010100101001111001110011000111011100111001000000111101000000110222122221111121121111222212122212212221121122211112111211122212211212121111111111111111111111111", "positions_angstrom": [[9.238, 7.59, 11.247], [1.931, 5.067, 10.052], [9.361, 7.919, 9.67], [8.092, 8.083, 7.508], [0.274, 2.956, 8.779], [0.298, 7.679, 11.83], [3.524, 4.917, 7.534], [3.116, 3.634, 6.589], [3.479, 0.773, 10.416], [4.098, 6.416, 5.042], [5.343, 4.719, 13.129], [0.769, 2.7, 5.613], [4.382, 7.764, 11.432], [2.774, 8.664, 6.012], [2.64, 6.227, 7.175], [8.743, 1.401, 11.879], [5.498, 5.743, 5.674], [0.604, 4.435, 9.324], [1.29, 6.825, 5.086], [4.812, 10.078, 5.606], [1.795, 9.28, 10.029], [5.11, 4.73, 11.504], [1.757, 6.674, 9.946], [4.31, 8.653, 10.038], [6.309, 0.128, 5.8], [5.06, 5.32, 7.181], [2.863, 7.973, 12.057], [4.375, 6.14, 11.179], [3.204, 4.632, 9.095], [6.863, 2.955, 7.243], [2.055, 2.389, 6.569], [5.272, 2.076, 9.106], [5.604, 8.313, 12.257], [10.346, 6.828, 7.427], [1.585, 2.335, 8.127], [8.13, 5.674, 8.521], [1.092, 9.45, 14.58], [8.791, 2.057, 10.391], [8.573, 8.553, 12.337], [6.619, 6.899, 5.618], [0.2, 0.135, 15.143], [7.762, 1.389, 9.357], [4.404, 3.276, 11.236], [3.594, 10.123, 8.041], [2.75, 7.057, 5.781], [6.392, 4.842, 10.516], [8.589, 3.652, 10.316], [9.786, 3.558, 13.214], [6.418, 1.572, 5.041], [9.166, 7.465, 5.186], [10.316, 1.886, 9.893], [3.431, 10.082, 6.435], [10.021, 4.987, 5.676], [7.791, 7.989, 5.901], [2.642, 0.963, 6.071], [6.151, 4.342, 5.067], [6.517, 0.387, 7.385], [1.681, 7.93, 10.949], [8.608, 6.09, 11.204], [3.289, 9.861, 9.619], [4.758, 1.783, 10.638], [9.66, 3.036, 7.596], [7.918, 5.085, 10.106], [9.029, 7.041, 8.347], [10.364, 6.546, 5.816], [6.956, 3.012, 5.61], [6.589, 1.735, 8.271], [8.534, 3.008, 5.214], [9.867, 3.431, 6.021], [9.418, 0.377, 20.295], [9.221, 2.069, 13.346], [7.341, 9.453, 5.348], [5.956, 7.398, 23.953], [8.348, 9.147, 21.946], [3.148, 0.397, 23.9], [5.394, 3.841, 18.649], [5.627, 2.148, 22.142], [9.765, 0.394, 22.431], [5.956, 0.398, 23.953], [3.099, 9.149, 21.944], [7.722, 5.848, 16.52], [0.036, 1.294, 14.001], [1.238, 5.808, 18.365], [2.865, 2.144, 19.908], [10.364, 4.114, 18.148], [7.1, 9.147, 23.53], [9.538, 7.466, 20.292], [8.181, 2.218, 19.838], [4.514, 7.398, 22.426], [7.163, 4.602, 15.076], [2.931, 9.121, 19.776], [6.764, 8.138, 17.496], [4.346, 9.255, 18.248], [5.627, 5.647, 22.141], [3.098, 2.149, 21.944], [0.706, 0.394, 23.956], [3.098, 5.651, 21.944], [5.583, 6.388, 15.978], [8.396, 3.898, 23.905], [7.897, 5.696, 19.895], [1.852, 5.645, 23.531], [5.956, 3.899, 23.955], [0.377, 9.146, 22.143], [1.64, 3.662, 19.502], [7.101, 5.647, 23.531], [1.851, 2.145, 23.531], [9.184, 6.029, 18.274], [7.101, 2.146, 23.532], [0.706, 3.896, 23.959], [3.147, 3.897, 23.899], [6.931, 7.43, 20.14], [0.378, 7.3, 16.63], [8.348, 2.149, 21.947], [4.903, 7.211, 17.884], [9.684, 2.128, 18.435], [3.148, 7.398, 23.902], [9.764, 7.395, 22.432], [4.515, 3.898, 22.427], [4.197, 0.331, 20.31], [8.71, 4.04, 16.963], [9.4, 4.001, 20.179], [2.724, 5.562, 19.828], [0.376, 5.645, 22.144], [6.768, 2.294, 18.328], [3.979, 5.321, 18.288], [6.743, 0.279, 16.859], [0.376, 2.146, 22.146], [5.474, 0.484, 18.471], [4.143, 3.885, 20.345], [6.913, 0.221, 19.812], [0.708, 7.395, 23.956], [1.853, 9.144, 23.53], [9.764, 3.895, 22.432], [1.632, 7.397, 20.114], [8.397, 7.398, 23.906], [8.397, 0.396, 23.904], [8.384, 7.384, 15.46], [8.033, 9.034, 19.895], [4.516, 0.399, 22.428], [0.099, 0.264, 18.483], [5.626, 9.148, 22.14], [9.324, 9.107, 18.277], [8.348, 5.65, 21.946], [4.113, 7.326, 19.987], [6.856, 10.001, 12.586], [0.251, 7.511, 18.66], [5.305, 3.499, 16.387], [6.519, 5.576, 18.235], [1.933, 4.582, 11.58], [6.434, 9.327, 14.648], [6.852, 3.93, 20.153], [9.194, 9.891, 15.302], [1.011, 4.25, 16.462], [1.779, 6.017, 16.196], [7.925, 1.684, 14.225], [1.679, 0.563, 19.712], [7.365, 2.549, 16.09], [7.519, 9.175, 16.024], [0.538, 0.732, 16.596], [10.209, 7.918, 14.233], [1.012, 6.168, 14.416], [4.175, 2.081, 18.386], [3.176, 7.154, 16.789], [3.201, 4.9, 14.996], [5.809, 1.033, 11.571], [5.12, 4.846, 15.027], [1.373, 9.062, 18.372], [1.294, 4.211, 13.52]]}, "structure_after_r2SCAN": {"cell_angstrom": [10.5, 10.5, 29.0], "elements": "Si Si O O Si O Si O O O O O Si O O O Si O O O O Si O O Si O O O O O Si O O O O O O Si O O Si O O O Si O O O O O O Si O Si O O O Si O Si Si O Si Si Si Si Si O Si O Si O O O O Hf O Hf O O Hf O O Hf Hf Hf O Hf Hf O Hf O O O O O O O O Hf Hf O O O Hf Hf O Hf O O O O O Hf O O Hf Hf O O O Hf O O O O O Hf O O O Hf Hf O O O O Hf Hf Hf O O O O Tb Nb O O O O O O O Nb O O Tb Nb O Tb O O O O O Nb O Tb", "tags": "111011001010100101001111001110011000111011100111001000000111101000000110222122221111121121111222212122212212221121122211112111211122212211212121111111111111111111111111", "positions_angstrom": [[9.241, 7.572, 11.225], [1.916, 5.048, 10.049], [9.364, 7.93, 9.663], [8.092, 8.083, 7.508], [0.273, 2.949, 8.768], [0.302, 7.661, 11.809], [3.524, 4.917, 7.534], [3.116, 3.634, 6.589], [3.427, 0.785, 10.401], [4.098, 6.416, 5.042], [5.27, 4.739, 13.027], [0.769, 2.7, 5.613], [4.386, 7.779, 11.386], [2.774, 8.664, 6.012], [2.64, 6.227, 7.175], [8.739, 1.391, 11.837], [5.498, 5.743, 5.674], [0.587, 4.424, 9.334], [1.29, 6.825, 5.086], [4.812, 10.078, 5.606], [1.781, 9.268, 10.02], [5.064, 4.738, 11.394], [1.751, 6.655, 9.938], [4.306, 8.687, 10.017], [6.309, 0.128, 5.8], [5.06, 5.32, 7.181], [2.872, 7.962, 12.032], [4.377, 6.167, 11.079], [3.191, 4.624, 9.095], [6.863, 2.955, 7.243], [2.055, 2.389, 6.569], [5.256, 2.058, 9.087], [5.613, 8.312, 12.215], [10.346, 6.828, 7.427], [1.585, 2.335, 8.127], [8.13, 5.674, 8.521], [1.068, 9.607, 14.402], [8.794, 2.054, 10.352], [8.592, 8.548, 12.319], [6.619, 6.899, 5.618], [0.197, 0.262, 15.048], [7.748, 1.371, 9.357], [4.346, 3.296, 11.162], [3.594, 10.123, 8.041], [2.75, 7.057, 5.781], [6.383, 4.815, 10.466], [8.586, 3.642, 10.3], [9.607, 3.655, 13.139], [6.418, 1.572, 5.041], [9.166, 7.465, 5.186], [10.317, 1.865, 9.872], [3.431, 10.082, 6.435], [10.021, 4.987, 5.676], [7.791, 7.989, 5.901], [2.642, 0.963, 6.071], [6.151, 4.342, 5.067], [6.517, 0.387, 7.385], [1.684, 7.914, 10.927], [8.591, 6.084, 11.187], [3.262, 9.873, 9.603], [4.704, 1.796, 10.601], [9.66, 3.036, 7.596], [7.913, 5.073, 10.081], [9.029, 7.041, 8.347], [10.364, 6.546, 5.816], [6.956, 3.012, 5.61], [6.589, 1.735, 8.271], [8.534, 3.008, 5.214], [9.867, 3.431, 6.021], [9.313, 0.43, 20.128], [9.131, 2.139, 13.271], [7.341, 9.453, 5.348], [5.815, 7.452, 23.777], [8.208, 9.201, 21.77], [3.008, 0.451, 23.724], [5.295, 3.908, 18.475], [5.486, 2.202, 21.966], [9.624, 0.448, 22.255], [5.815, 0.452, 23.777], [2.958, 9.202, 21.767], [7.652, 5.949, 16.381], [-0.007, 1.489, 13.98], [1.149, 5.85, 18.185], [2.771, 2.206, 19.727], [10.281, 4.159, 17.959], [6.959, 9.201, 23.354], [9.425, 7.53, 20.116], [8.078, 2.271, 19.664], [4.373, 7.452, 22.25], [7.084, 4.689, 14.948], [2.831, 9.183, 19.597], [6.733, 8.22, 17.4], [4.28, 9.315, 18.112], [5.486, 5.701, 21.965], [2.957, 2.203, 21.768], [0.566, 0.448, 23.78], [2.957, 5.705, 21.768], [5.524, 6.506, 15.838], [8.256, 3.952, 23.729], [7.8, 5.751, 19.72], [1.711, 5.699, 23.355], [5.815, 3.953, 23.779], [0.236, 9.2, 21.967], [1.537, 3.71, 19.322], [6.96, 5.701, 23.355], [1.71, 2.199, 23.355], [9.098, 6.115, 18.099], [6.96, 2.2, 23.355], [0.565, 3.95, 23.783], [3.006, 3.951, 23.723], [6.817, 7.475, 19.994], [0.335, 7.393, 16.486], [8.207, 2.202, 21.771], [4.837, 7.288, 17.726], [9.571, 2.178, 18.258], [3.007, 7.452, 23.726], [9.623, 7.449, 22.255], [4.374, 3.952, 22.251], [4.086, 0.403, 20.143], [8.629, 4.118, 16.814], [9.294, 4.066, 20.003], [2.624, 5.62, 19.648], [0.235, 5.699, 21.968], [6.669, 2.355, 18.183], [3.878, 5.391, 18.113], [6.663, 0.342, 16.745], [0.235, 2.2, 21.97], [5.382, 0.553, 18.316], [4.03, 3.946, 20.169], [6.812, 0.28, 19.663], [0.567, 7.449, 23.78], [1.712, 9.198, 23.354], [9.623, 3.949, 22.256], [1.521, 7.448, 19.924], [8.256, 7.452, 23.73], [8.256, 0.45, 23.728], [8.337, 7.482, 15.347], [7.913, 9.072, 19.703], [4.375, 0.453, 22.252], [0.014, 0.328, 18.33], [5.485, 9.202, 21.964], [9.239, 9.181, 18.099], [8.207, 5.703, 21.77], [3.999, 7.378, 19.839], [6.866, 10.032, 12.485], [0.162, 7.576, 18.462], [5.223, 3.581, 16.253], [6.431, 5.642, 18.076], [1.909, 4.572, 11.588], [6.42, 9.407, 14.563], [6.747, 3.992, 19.99], [9.2, 10.015, 15.26], [0.926, 4.282, 16.282], [1.766, 6.051, 16.074], [7.844, 1.682, 14.125], [1.581, 0.628, 19.555], [7.273, 2.625, 15.955], [7.511, 9.265, 15.924], [0.6, 0.834, 16.499], [10.205, 8.006, 14.138], [0.951, 6.189, 14.329], [4.085, 2.143, 18.215], [3.098, 7.275, 16.662], [3.158, 5.024, 14.959], [5.743, 1.084, 11.573], [5.081, 4.94, 14.89], [1.29, 9.136, 18.212], [1.166, 4.152, 13.505]]}, "notes_on_the_results": {"known_limit": "Where our DFT code holds a lanthanide's 4f shell in the core, it uses pslibrary's PAW files with an added f projector. That projector was set by agreement with VASP, so a repeat in VASP isn't wholly independent. "}, "run_times": ["melt and quench of 2 cells with the learned potential PET-MAD, 64 runs (168 atoms): 2,110 to 5,756 s each on 4 vCPUs (AMD EPYC, Intel Xeon).", "r²SCAN relaxation in our DFT code, 128 runs (168 atoms): 141 to 1,227 s each on 16 vCPUs (AMD EPYC, Intel Xeon).", "HSE06 single point in our DFT code, 4 runs (168 atoms): 643 to 1,823 s each on 16 vCPUs (AMD EPYC, Intel Xeon)."]}